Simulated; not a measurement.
{"property": "adsorption energy beyond DFT", "adsorbate": "CO", "adsorbate_name": "carbon monoxide", "adsorbate_formula": "CO", "surface": "Ru(0001), with a quarter layer of O in hcp hollows (2×2)", "series": ["Adsorption of light diatomic gases on Ru(0001), with a quarter layer of O in hcp hollows (2×2), changing the molecule", "Adsorption of CO on metals with adsorbed O, changing the metal, with its usual cover of O", "Adsorption of CO on the metals, nitrides and oxides that meet in selective deposition, changing the surface", "Adsorption of CO on Ru(0001), changing how the surface is ended"], "definition": "The energy of the slab with one adsorbate, less those of the relaxed clean slab and the free adsorbate, so that a negative one means binding. It has no zero-point, thermal or spin–orbit term.", "slab": "The slab was cut from the bulk crystal, with 4 atomic layers. The lowest 2 are held at the bulk's places. Its cell has 64 Ru and 4 O, and one adsorbate on one side, which is 0.99 per nm².", "structures": "A value beyond DFT is from single points on r²SCAN+rVV10's lattice and structures, and not at its own minimum. The structure with the adsorbate is the lowest found in which it stays whole, from poses that learned potentials proposed. Its C is bonded to 1 Ru of the surface.", "methods": {"RPA": "Exact exchange and the RPA's correlation on PBEsol's orbitals, with PAW, cutoffs of 570 eV for the orbitals and 200 eV for the response, and the DFT code's own corrections for that cutoff and for the mesh. It takes the whole slab, without spin, in a cell 22 Å high, with a shifted 2×2 mesh, and the free adsorbate in a box. The slab has Fermi–Dirac smearing of 0.1 eV.", "the functionals": "Plane-wave PAW DFT, with a dipole correction and Gaussian smearing of 0.2 eV, extrapolated to none. r²SCAN+rVV10 relaxed the slabs at a cutoff of 570 eV with a shifted 2×2 mesh, and their energies are single points with a shifted 3×3 mesh. rev-vdW-DF2, vdW-DF2 and RPBE each relaxed the lowest structure and its references again, with no search of its own (so a looser form may be lower in it) and with the slab scaled to its own lattice, at 510 eV (570 for vdW-DF2). The free adsorbate is in a box, at Γ with 0.01 eV of smearing. The DFT code's cutoffs are the middle of a smooth edge, and its single points have its search for lower electronic states. The slab's runs have no spin."}, "known_errors": {"beyond DFT": "This sort of face and adsorbate is unchecked against measurements. Against 14 measured energies of H, O, I, CH₃, CO and NO on late transition metals, RPA erred by 0.12 eV (6%) on average, which met our marks; r²SCAN+rVV10 erred by 0.54 eV (27%) in the same cases. In tests of convergence alone, a finer mesh or a higher response cutoff moved the RPA by 0.01 eV (1%) on average.", "the functionals": "This sort of face wasn't checked against measurements. On others r²SCAN+rVV10 mostly bound small adsorbates too strongly, with mean errors of 23% for atoms, radicals and CO on bare metals, 31% for other molecules there and 41% on bare conducting compounds. Against the RPA on its own structures, on Cu, Ru, Mo and TiN, r²SCAN+rVV10 bound molecules more strongly by 0.42 eV on average (44%, in 38 cases), and atoms and radicals by 0.45 eV (12%, in 17). rev-vdW-DF2 did so by 21% and 13%. In 70 random cases, two searches that were at least as thorough as this one differed by over 0.05 eV in five (by up to 1.2 eV, or about 50%), and in a sixth only one of them found a minimum with the molecule whole. So a lower structure is missed in a few per cent or more. In 25 cases, 1.3 to 2 times the area moved the energy by 0.02 eV on average (1%), and 0.19 at most. On ten metallic faces two more held layers moved CO's and O's energies by 0.06 eV on average (2%), and by 0.13 at most."}, "adsorption_energy_eV": {"RPA": -1.49, "r²SCAN+rVV10": -2.19, "rev-vdW-DF2": -2.02, "vdW-DF2": -1.51, "RPBE": -1.58}, "agreement": "All the methods agree on the sign.", "structure": {"about": "In Å, from the slab's nearest atom, with z along the outward normal.", "cell_ang": [[10.788, 0.0, 0.0], [-5.394, 9.343, 0.0], [0.0, 0.0, 24.0]], "adsorbate": ["C 0.01 -0.01 1.89", "O 0.01 -0.01 3.03"], "nearest_atoms_of_the_slab": ["Ru 0.00 0.00 0.00", "O 2.72 -1.57 1.12", "O -2.71 -1.57 1.12", "O 0.01 3.13 1.12", "Ru 1.28 -2.39 -0.01", "Ru 2.71 0.09 -0.01", "Ru -1.27 -2.39 -0.01", "Ru 1.44 2.30 -0.01", "Ru -2.71 0.09 -0.01", "Ru -1.43 2.30 -0.01"]}, "run_times": ["the RPA on PBEsol's orbitals, in the DFT code, 2 runs (68 to 70 atoms): 151 to 154 s each on one H200.", "the RPA on PBEsol's orbitals, for the free adsorbate, in the DFT code (2 atoms): 14 s on one H200."]}